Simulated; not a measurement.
{"formula": "V2Co9Ga", "space_group": "P4/mmm", "property": "electric field gradients and quadrupole couplings", "method": {"name": "r²SCAN", "program": "dft", "known_error": "In our tests on 74 crystals, none a known magnet or with a U, 83 quadrupole couplings lay typically 10% from the measured ones, but small ones can be far off, and in four salts with nearly degenerate d orbitals Fe's Mössbauer splittings were mostly 1.6 to 3 times too large."}, "notes": ["The gradients are for atoms at rest. Vzz is the tensor's principal value of largest size. A coupling is the size of eQVzz/h, for the isotope's tabulated quadrupole moment Q (Stone, IAEA, INDC(NDS)-0833, 2021). A site's number counts its element's sites in the structure's order.", "The gradients are those of the magnetic state, whose order, uneven filling of the orbitals or slight distortion can give a site a gradient or an asymmetry that the structure's symmetry forbids. Where it makes a site's atoms differ, the largest is given. An NQR line leaves out the hyperfine field of that order, which would split it.", "The remaining notes are on the crystal's structure and ground state.", "r²SCAN puts the magnetic metals Cr, Fe and Co too low in energy beside many of their compounds, so one that has been made can seem unstable, most of all where that element is among its competing phases.", "r²SCAN can give a metal moments that are too large, or that the real one lacks, and can choose the wrong order."], "caution": "Some of these results are doubtful; see the notes after them.", "structure": {"cell": {"a": 3.619, "c": 10.11}, "sites": [["V", "2g", 0, 0, 0.3314], ["Co", "1c", 0.5, 0.5, 0], ["Co", "2e", 0, 0.5, 0.5], ["Co", "2h", 0.5, 0.5, 0.3328], ["Co", "4i", 0, 0.5, 0.1683], ["Ga", "1a", 0, 0, 0]], "relaxed_in": "r²SCAN", "starting_structure": "a calculated one from the Alexandria database"}, "values": {"sites": {"V": {"Vzz_1e21_V_per_m2": 0.7, "asymmetry": 0.0, "isotope": "51V", "quadrupole_coupling_size_MHz": 0.885, "highest_NQR_line_MHz": 0.19}, "Co1": {"Vzz_1e21_V_per_m2": -0.48, "asymmetry": 0.0, "isotope": "59Co", "quadrupole_coupling_size_MHz": 4.91, "highest_NQR_line_MHz": 1.05}, "Co2": {"Vzz_1e21_V_per_m2": 2.3, "asymmetry": 0.76, "isotope": "59Co", "quadrupole_coupling_size_MHz": 23.3, "highest_NQR_line_MHz": 4.69}, "Co3": {"Vzz_1e21_V_per_m2": 1.9, "asymmetry": 0.0, "isotope": "59Co", "quadrupole_coupling_size_MHz": 19.3, "highest_NQR_line_MHz": 4.13}, "Co4": {"Vzz_1e21_V_per_m2": -2.91, "asymmetry": 0.82, "isotope": "59Co", "quadrupole_coupling_size_MHz": 29.6, "highest_NQR_line_MHz": 5.89}, "Ga": {"Vzz_1e21_V_per_m2": 0.83, "asymmetry": 0.0, "Vzz_axis": "along c", "isotope": "69Ga", "quadrupole_coupling_size_MHz": 3.45, "highest_NQR_line_MHz": 1.73}}}, "ground_state": {"method": "r²SCAN", "program": "dft", "energy_above_hull_meV_per_atom": 107, "magnetic_order": "ferrimagnetic"}, "notes_on_the_results": {"notes": ["By Löwdin's projections, Ga's p orbital along the axis of Vzz holds 0.94 electrons, and the two across it 0.96 each on average. These counts move charge from anions to cations, so they compare only between sites with like neighbours, and to about 0.03 electron. In our tests an imbalance of under 0.2 electron followed the gradient poorly.", "At V, Co1, Co2, Co3 and Co4, a coarser mesh of k-points may change the gradient by up to a quarter, or by 0.04 × 10²¹ V/m² where it is small.", "Where the asymmetry is near 1, Vzz's sign and axis say little."]}, "run_times": {"this_property": ["r²SCAN single point with electric field gradients, 2 runs (12 atoms, spin-polarised): 43 s (726 k-points) and 79 s (1,352 k-points) on 16 vCPUs (AMD EPYC).", "r²SCAN single point (12 atoms, 726 k-points, spin-polarised): 59 s on 16 vCPUs (AMD EPYC).", "Together these used 48 vCPU-minutes."]}}